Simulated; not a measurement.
{"formula": "CaHf4Pd5", "space_group": "P4/mmm", "property": "electric field gradients and quadrupole couplings", "method": {"name": "r²SCAN", "program": "our DFT code", "known_error": "In our tests on 74 crystals, 83 quadrupole couplings of various elements lay typically 10% from the measured ones, and within 25% four times in five, though small ones can be far off."}, "notes": ["The gradients are for atoms at rest. Vzz is the tensor's principal value of largest size. A coupling is the size of eQVzz/h, for the isotope's tabulated quadrupole moment Q (Stone, IAEA, INDC(NDS)-0833, 2021). A site's number counts its element's sites in the structure's order.", "Spin–orbit coupling is left out, which can move the gradients at and beside Hf. In our tests it moved some heavy elements' by next to nothing, and Bi's in Bi₂Se₃ by over half."], "caution": "Some of these results are doubtful; see the notes after them.", "values": {"sites": {"Ca": {"Vzz_1e21_V_per_m2": -2.96, "asymmetry": 0.0, "Vzz_axis": "along c (towards a neighbouring Hf)", "isotope": "43Ca", "quadrupole_coupling_size_MHz": 2.92, "highest_NQR_line_MHz": 0.626}, "Hf1": {"Vzz_1e21_V_per_m2": 4.72, "asymmetry": 0.0, "isotope": "177Hf", "quadrupole_coupling_size_MHz": 385, "highest_NQR_line_MHz": 82.4}, "Hf2": {"Vzz_1e21_V_per_m2": 1.81, "asymmetry": 0.0, "isotope": "177Hf", "quadrupole_coupling_size_MHz": 148, "highest_NQR_line_MHz": 31.7}, "Pd1": {"Vzz_1e21_V_per_m2": -0.66, "asymmetry": 0.0, "isotope": "105Pd", "quadrupole_coupling_size_MHz": 10.6, "highest_NQR_line_MHz": 3.17}, "Pd2": {"Vzz_1e21_V_per_m2": -3.45, "asymmetry": 0.0, "isotope": "105Pd", "quadrupole_coupling_size_MHz": 55.0, "highest_NQR_line_MHz": 16.5}, "Pd3": {"Vzz_1e21_V_per_m2": -3.06, "asymmetry": 0.0, "isotope": "105Pd", "quadrupole_coupling_size_MHz": 48.8, "highest_NQR_line_MHz": 14.6}}}, "structure": {"cell": {"a": 3.36, "c": 16.855}, "sites": [["Ca", "1a", 0, 0, 0], ["Hf", "2g", 0, 0, 0.21], ["Hf", "2g", 0, 0, 0.4051], ["Pd", "1d", 0.5, 0.5, 0.5], ["Pd", "2h", 0.5, 0.5, 0.1293], ["Pd", "2h", 0.5, 0.5, 0.3102]], "relaxed_in": "r²SCAN", "starting_structure": "a calculated one from the Alexandria database"}, "ground_state": {"method": "r²SCAN", "program": "our DFT code", "energy_above_hull_meV_per_atom": 53, "magnetic_order": "none"}, "notes_on_the_results": {"notes": ["The gradient at Pd1, Pd2 and Pd3 is what is left of large parts that cancel. In our repeats of gradients over 0.3 × 10²¹ V/m² that passed our other checks, our DFT code's and VASP's sizes differed by over a quarter at 3 of 36 sites of Pd and 12 of 55 of Pt.", "At Hf1, Hf2, Pd1, Pd2 and Pd3, a coarser mesh of k-points may change the gradient by up to a quarter, or by 0.04 × 10²¹ V/m² where it is small."]}, "run_times": {"this_property": ["Our DFT code, r²SCAN single point with electric field gradients (10 atoms, 2,166 k-points): 45 s on 16 vCPUs (Intel Xeon).", "Our DFT code, r²SCAN single point with electric field gradients (10 atoms, 968 k-points): 78 s on 4 vCPUs (Intel Xeon).", "Together these used 17 vCPU-minutes."]}}